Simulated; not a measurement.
{"formula": "MnAl2I8", "space_group": "C2/m", "property": "orbital make-up of the electronic states", "method": {"name": "r²SCAN+U+rVV10 (U = 1.7 eV on Mn), with Löwdin's projections of the states", "program": "our DFT code", "known_error": "In our tests on eleven compounds of Cr to Ni, VASP's U, which acts on other orbitals than our DFT code's, gave the d states 1 to 9 points more of the valence edge, in one made the lowest empty state another band's, and moved the d states' centre up by up to 0.4 eV and the anion's p down by up to 0.6 in the five where those were compared, while another choice of orbitals often changes a share by 10 to 60% of itself."}, "notes": ["Our DFT code projects the states on free atoms' orbitals, made orthogonal by Löwdin's method, and our own script averages over energy, so counts and shares are approximate.", "A shell's centre is the mean energy of the middle 80% of its filled states, over all its element's atoms, and its marks are the means around their 10% and 90% points. Its count includes its share of the bonds, so a formally empty shell has one too.", "Energies are from the valence-band top, and states are counted down to −12 eV, or −17 for Al 3p and I 5p. A shell may have gaps between its marks, so its centre is a mean and needn't be a level. Weight in a distant band can pull a mark far out, and the centre too.", "The U lowers the filled states of the shell that it acts on and raises the empty ones, so these figures depend on its size.", "The shares of the highest filled and the lowest empty state are means over any states that are degenerate with them. Those within 0.3 eV can differ, since a flatter band nearby can outweigh that state.", "The rest of the states lies in shells that aren't named, such as most elements' outer s, or in no orbital, as between the atoms. At the lowest empty state it is so large that the named shells are a poor description. Most metals' empty p shells aren't projected on, so their neighbours' counts and shares take in part of that weight.", "These states are calculated without spin–orbit coupling, which would split I 5p.", "The remaining notes are on the crystal's structure and ground state.", "In our tests on five chlorides and bromides, the gap in r²SCAN with a U was up to 1.5 eV too narrow.", "With spin–orbit coupling a gap in r²SCAN+U+rVV10 is usually too narrow, so it needn't be nearer the real one than the gap without.", "r²SCAN+U+rVV10 can choose the wrong magnetic order, or give one to a crystal that really has none."], "caution": "The crystal's structure or ground state is in some doubt; see the notes after the results.", "values": {"filled_shells": {"Mn 3d": {"electrons_per_atom": 5.3, "centre_eV": -3.82, "lower_mark_eV": -4.2, "upper_mark_eV": -1.9}, "Al 3p": {"electrons_per_atom": 1.8, "centre_eV": null, "lower_mark_eV": null, "upper_mark_eV": -1.8}, "I 5p": {"electrons_per_atom": 5.3, "centre_eV": -1.58, "lower_mark_eV": -3.7, "upper_mark_eV": -0.3}}, "shares_within_0.3_eV_of_the_valence_band_top_percent": {"I 5p": 95, "Mn 3d": 3, "Al 3p": 1, "the rest": 1}, "shares_within_0.3_eV_of_the_conduction_band_bottom_percent": {"Mn 3d": 50, "I 5p": 16, "Al 3p": 2, "the rest": 32}, "shares_of_the_highest_filled_state_percent": {"I 5p": 94, "Mn 3d": 6}, "shares_of_the_lowest_empty_state_percent": {"I 5p": 27, "Mn 3d": 18, "the rest": 55}}, "structure": {"cell": {"a": 14.511, "b": 8.704, "c": 6.842, "beta": 91.95}, "sites": [["Mn", "2a", 0, 0, 0], ["Al", "4i", 0.1741, 0, 0.6213], ["I", "4i", 0.1736, 0, 0.2477], ["I", "4i", 0.3393, 0, 0.7378], ["I", "8j", 0.084, 0.2301, 0.757]], "relaxed_in": "r²SCAN+U+rVV10 (U = 1.7 eV on Mn)", "starting_structure": "a calculated one from the Open Quantum Materials Database"}, "ground_state": {"method": "r²SCAN+U+rVV10", "program": "our DFT code", "energy_above_hull_meV_per_atom": 0, "magnetic_order": "antiferromagnetic"}, "notes_on_the_results": {"notes": ["Part of Al 3p lies far down, among the s bands, which pull its lower mark down to −12.0 eV, and can pull its centre too, which comes out at −5.43 eV, so neither is given as a value.", "The remaining notes are on the crystal's structure and ground state.", "The crystal's relaxation moved far from the starting structure.", "The ground state's band edges weren't searched for again with spin–orbit coupling, so its gap with that may be too wide."]}, "run_times": {"this_property": ["Our DFT code, r²SCAN+U+rVV10 single point with density of states (22 atoms, 4×4×4 k-mesh, 8×8×8 k-mesh for the density of states, spin-polarised): 3.4 min on 16 vCPUs (AMD EPYC)."]}}